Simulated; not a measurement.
{"series": "Knocking atoms off hydroxylated anatase TiO₂(001), with 4.7 terminal OH per nm², along the normal", "what_changes": "the kicked atoms", "about": "These values are gathered from the members' own records, and the series may have further members that aren't given here. A pair of members is compared in the methods that have both. The methods disagree on it if two put it in opposite orders, each by more than any stated margin, and it's otherwise too close to tell if one is within that margin. Signs are counted likewise. A percentage is null where the mean size is within the margin. Agreement between methods doesn't show that they're right.", "quantities": [{"quantity": "the least kick that takes it off, in eV", "methods_and_checks": ["Molecular dynamics in r²SCAN in VASP, on few k-points, with each threshold found to within 3%. Where surfaces are compared, each has one site, chosen for its few bonds to the host, and beside a foreign atom if any is. It needn't be the easiest site. A group's atoms all get the same velocity, and the threshold for a recoil of just one of them could be quite different. A sample was searched again in other functionals. Three thresholds in r²SCAN were checked against electron-beam damage. A threshold's largest part is the energy to free an atom, which was checked by 24 elements' cohesive energies, without zero-point or spin–orbit terms. In r²SCAN those are a mean of 0.36 eV (6%) off, and the differences between elements 0.51 eV (25%), of which 94% have the right sign. The three thresholds meet the marks that were set beforehand, and those differences miss theirs, of 20%. Neither check has a surface of this sort, so it's unchecked."], "members": [{"member": "H from atom 125, with 1 bond to O", "r²SCAN": 5.8}, {"member": "O from atom 113, with 2 bonds to Ti", "r²SCAN": 10.1}, {"member": "OH from atom 122, with 1 bond to Ti", "r²SCAN": 5.6}, {"member": "Ti(OH) from atom 107, with 4 bonds to O", "note": "TiO(OH) leaves.", "r²SCAN": 15.9}]}, {"quantity": "the frozen removal energy, in eV", "methods_and_checks": ["In VASP, on few k-points. The energy to take the kicked atoms far away with every atom frozen, theirs and the slab's, as single points on the r²SCAN structure. The slab and the free atoms are each neutral, and each the lowest that a few starting spins led to. The other methods start from r²SCAN's electronic states, and only rVV10 has long-range dispersion. Nothing relaxes, so it's more than a desorption energy. It can't be measured."], "members": [{"member": "H from atom 125, with 1 bond to O", "r²SCAN": 5.32, "r²SCAN+rVV10": 5.34, "PBEsol": 5.55, "RPBE": 5.12, "HSE06": 5.37}, {"member": "O from atom 113, with 2 bonds to Ti", "r²SCAN": 8.83, "r²SCAN+rVV10": 8.91, "PBEsol": 9.25, "RPBE": 8.31, "HSE06": 8.34}, {"member": "OH from atom 122, with 1 bond to Ti", "r²SCAN": 5.19, "r²SCAN+rVV10": 5.28, "PBEsol": 5.58, "RPBE": 4.82, "HSE06": 4.89}, {"member": "Ti(OH) from atom 107, with 4 bonds to O", "r²SCAN": 17.2, "r²SCAN+rVV10": 17.5, "PBEsol": 17.45, "RPBE": 15.6, "HSE06": 16.9}], "agreement": {"margin": 0.1, "all methods": {"on_each_member's_sign": {"agree": 4, "disagree": 0}, "on_each_pair's_order": {"agree": 5, "disagree": 0, "too_close_to_tell": 1}}, "r²SCAN+rVV10 against r²SCAN": {"on_each_member's_sign": {"agree": 4, "disagree": 0}, "on_each_pair's_order": {"agree": 5, "disagree": 0, "too_close_to_tell": 1}, "mean_difference": 0.123, "mean_absolute_difference_as_percent_of_the_mean_size": 1.3, "mean_absolute_difference_in_changes_between_members_as_percent_of_their_mean_size": 2.1}, "PBEsol against r²SCAN": {"on_each_member's_sign": {"agree": 4, "disagree": 0}, "on_each_pair's_order": {"agree": 5, "disagree": 0, "too_close_to_tell": 1}, "mean_difference": 0.322, "mean_absolute_difference_as_percent_of_the_mean_size": 3.5, "mean_absolute_difference_in_changes_between_members_as_percent_of_their_mean_size": 1.8}, "RPBE against r²SCAN": {"on_each_member's_sign": {"agree": 4, "disagree": 0}, "on_each_pair's_order": {"agree": 6, "disagree": 0}, "mean_difference": -0.672, "mean_absolute_difference_as_percent_of_the_mean_size": 7.4, "mean_absolute_difference_in_changes_between_members_as_percent_of_their_mean_size": 11.0}, "HSE06 against r²SCAN": {"on_each_member's_sign": {"agree": 4, "disagree": 0}, "on_each_pair's_order": {"agree": 6, "disagree": 0}, "mean_difference": -0.26, "mean_absolute_difference_as_percent_of_the_mean_size": 3.1, "mean_absolute_difference_in_changes_between_members_as_percent_of_their_mean_size": 4.1}}}]}